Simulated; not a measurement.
{"formula": "NbCuSi2", "space_group": "P4/nmm", "property": "plasma frequency and Fermi velocity", "method": {"name": "r²SCAN", "program": "The DFT code and BoltzTraP2 26.3.1", "known_error": "In our tests on 28 metals, its plasma frequencies missed the measured ones by 13% in the median and were mostly too high, most of all in the magnets Fe and FeSn, at 1.7 and 2.6 times the measured."}, "notes": ["BoltzTraP2 interpolated the bands from 2850 irreducible k-points. The sums over the Fermi surface are at 300 K, without spin–orbit coupling. The plasma frequency is Drude's, unscreened. All electrons are taken to have one mean free path λ, which isn't calculated. Correlations that make electrons heavier are left out."], "structure": {"origin_choice": 2, "cell": {"a": 3.575, "c": 8.738}, "sites": [["Nb", "2c", 0.25, 0.25, 0.2736], ["Cu", "2a", 0.75, 0.25, 0], ["Si", "2b", 0.75, 0.25, 0.5], ["Si", "2c", 0.25, 0.25, 0.8171]], "relaxed_in": "r²SCAN", "starting_structure": "a calculated one from the Alexandria database"}, "values": {"plasma_frequency_eV": 2.22, "rms_fermi_velocity_1e5_m_per_s": 3.98, "resistivity_times_mean_free_path_1e-16_ohm_m2": 45.7, "lowest_plasma_frequency_eV": 2.12, "highest_plasma_frequency_eV": 2.42, "resistivity_times_mean_free_path_along_best_axis_1e-16_ohm_m2": 41.4, "resistivity_times_mean_free_path_along_worst_axis_1e-16_ohm_m2": 48.2}, "ground_state": {"method": "r²SCAN", "program": "dft", "energy_above_hull_meV_per_atom": 0, "magnetic_order": "none"}, "notes_on_the_results": {"notes": ["The plasma frequency is 2.12 eV in the ab plane and 2.42 along c, with a root mean square of 2.22. On their own k-mesh, these sums have 0.17 states per eV and atom at the Fermi level.", "The resistivity times λ is 48.2 × 10⁻¹⁶ Ω m² in the ab plane and 41.4 along c, with a harmonic mean of 45.7."]}, "run_times": {"this_property": ["r²SCAN single point with band energies, 2 runs (8 atoms, 384 k-points): 12 s (bands at 75 k-points) and 13 s (bands at 180 k-points) on 4 vCPUs (AMD EPYC).", "r²SCAN single point with band energies, 8 runs (8 atoms, 384 k-points): from 7 s (bands at 320 k-points) to 18 s (bands at 1,425 k-points) on 16 vCPUs (AMD EPYC), summing to 91 s.", "BoltzTraP2, band interpolation and Boltzmann transport, 5 runs (8 atoms, 4 bands): from 3 s (75 irreducible k-points) to 66 s (2,850 irreducible k-points) on 4 vCPUs (AMD EPYC), summing to 85 s.", "Together these used 32 vCPU-minutes."]}}